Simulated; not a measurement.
{"material": "amorphous Sn₀.₆Ta₀.₄O₂.₂ on 4H-SiC", "family": "amorphous insulators on GaN and silicon carbide", "design": {"channel": "4H-SiC", "host": "Sn", "guest": "Ta", "share": 0.4, "nitrogen": 0}, "what": "one periodic stack of amorphous Sn₀.₆Ta₀.₄O₂.₂ and 4H-SiC(0001), with two interfaces", "formula": "Sn18Ta12C120H24O78Si120", "method": "Quenched from the melt with the learned potential PET-MAD, and partly relaxed in r²SCAN with the channel's inner planes held. The barriers use this stack's line-up, HSE06 edges for the channel, and dielectric-dependent PBE0 edges for the vibrating glass. The channel is two mirrored halves, whose backs are capped with hydrogen and face each other across a gap.", "check_against_measurements": {"summary": "Barriers for holes were compared with 18 photoemission values from three groups, mostly of simple oxides on GaN. A change of insulator within one group's values was 0.63 eV off, against 1.03 eV for predicting no change, but among the metal oxides alone it was hardly better than predicting no change. Barriers for electrons failed the same check (1.6 eV off, no better than no change), and oxynitrides, the interface's own dipole and the other properties are unchecked.", "properties": {"barrier for holes": {"bar": "missed, with an error in a change of 0.63 eV, where 0.5 was allowed and predicting no change gives 1.03", "least_change_taken_as_resolved": "0.65 eV"}}, "failed": {"barrier for electrons": "an error in a change of 1.63 eV, against a bar of 0.50 and 1.60 for predicting no change"}}, "known_limit": "Against 12 measured cases on GaN and SiC, ten of this method's conduction edges were within about 0.8 eV, as often high as low. MgO's was about 3 eV too low, and that of an oxide of Al and Ti 1.5 eV too high. So a change in the barrier for electrons between insulators was no better than predicting none.", "caveats": ["By our own rule, a cell is partly crystallised if its cations' strongest Bragg peak is over half a perfect crystal's. Glassy ones have 0.15 to 0.4 of it, and some lie between.", "The hybrid's gaps of these glasses can miss those of real films by about 2 eV either way. Silica's is 9.9 eV against a measured 8.9 (Afanas'ev and Stesmans, 2000), and MgO's barriers on GaN are 2.3 eV for holes and 0.1 for electrons, against a measured 1.2 and 2.8 (Supardan and colleagues, 2019)."], "quench_ps": 13.8, "partly_crystallised": false, "strongest_bragg_peak_of_the_cations": 0.382, "barriers_ev": {"electrons": -0.927, "holes": 2.224}, "r2scan_gap_at_one_k_point_ev": 0.856, "largest_force_left_ev_angstrom": 0.231, "structure_from_learned_potential": {"lattice_angstrom": [[9.228, 5.328, 0.0], [-9.228, 5.328, 0.0], [0.0, 0.0, 45.909]], "sites_fractional": [["Si", 0.9986, 0.5004, 0.5972], ["Si", 0.1721, 0.839, 0.5985], ["Si", 0.0006, 0.0022, 0.5971], ["Si", 0.1667, 0.3336, 0.5973], ["Si", 0.3354, 0.6704, 0.5985], ["Si", 0.3354, 0.1708, 0.5966], ["Si", 0.5009, 0.5023, 0.5986], ["Si", 0.6664, 0.8338, 0.5979], ["Si", 0.5001, 0.0039, 0.5969], ["Si", 0.6693, 0.3361, 0.5964], ["Si", 0.8359, 0.6719, 0.5975], ["Si", 0.8325, 0.1698, 0.5958], ["C", 0.1681, 0.6688, 0.5845], ["C", 0.3343, 0.0035, 0.5827], ["C", 0.1662, 0.1672, 0.5832], ["C", 0.3346, 0.5023, 0.5845], ["C", 0.5013, 0.8354, 0.5836], ["C", 0.5024, 0.338, 0.5833], ["C", 0.6669, 0.6677, 0.5838], ["C", 0.8329, 0.0004, 0.5835], ["C", 0.667, 0.1691, 0.5825], ["C", 0.8344, 0.5045, 0.5832], ["C", 0.0032, 0.8368, 0.5839], ["C", 0.0016, 0.3356, 0.5827], ["Si", 0.1672, 0.6671, 0.5429], ["Si", 0.3332, 0.0004, 0.5422], ["Si", 0.1662, 0.1663, 0.5423], ["Si", 0.3336, 0.5005, 0.5429], ["Si", 0.5002, 0.8335, 0.5426], ["Si", 0.5005, 0.3345, 0.5424], ["Si", 0.6663, 0.6664, 0.5426], ["Si", 0.8329, 0.9997, 0.5423], ["Si", 0.6664, 0.1669, 0.5419], ["Si", 0.8335, 0.501, 0.5423], ["Si", 0.0009, 0.8341, 0.5426], ["Si", 0.0005, 0.3339, 0.5421], ["C", 0.1667, 0.5, 0.5285], ["C", 0.3333, 0.8333, 0.5285], ["C", 0.1667, 1.0, 0.5285], ["C", 0.3333, 0.3333, 0.5285], ["C", 0.5, 0.6667, 0.5285], ["C", 0.5, 0.1667, 0.5285], ["C", 0.6667, 0.5, 0.5285], ["C", 0.8333, 0.8333, 0.5285], ["C", 0.6667, 1.0, 0.5285], ["C", 0.8333, 0.3333, 0.5285], ["C", 0.0, 0.6667, 0.5285], ["C", 0.0, 0.1667, 0.5285], ["Si", 0.1667, 0.5, 0.4872], ["Si", 0.3333, 0.8333, 0.4872], ["Si", 0.1667, 1.0, 0.4872], ["Si", 0.3333, 0.3333, 0.4872], ["Si", 0.5, 0.6667, 0.4872], ["Si", 0.5, 0.1667, 0.4872], ["Si", 0.6667, 0.5, 0.4872], ["Si", 0.8333, 0.8333, 0.4872], ["Si", 0.6667, 1.0, 0.4872], ["Si", 0.8333, 0.3333, 0.4872], ["Si", 0.0, 0.6667, 0.4872], ["Si", 0.0, 0.1667, 0.4872], ["C", 0.1667, 0.6667, 0.4735], ["C", 0.3333, 0.0, 0.4735], ["C", 0.1667, 0.1667, 0.4735], ["C", 0.3333, 0.5, 0.4735], ["C", 0.5, 0.8333, 0.4735], ["C", 0.5, 0.3333, 0.4735], ["C", 0.6667, 0.6667, 0.4735], ["C", 0.8333, 0.0, 0.4735], ["C", 0.6667, 0.1667, 0.4735], ["C", 0.8333, 0.5, 0.4735], ["C", 0.0, 0.8333, 0.4735], ["C", 0.0, 0.3333, 0.4735], ["Si", 0.1667, 0.6667, 0.4324], ["Si", 0.3333, 0.0, 0.4324], ["Si", 0.1667, 0.1667, 0.4324], ["Si", 0.3333, 0.5, 0.4324], ["Si", 0.5, 0.8333, 0.4324], ["Si", 0.5, 0.3333, 0.4324], ["Si", 0.6667, 0.6667, 0.4324], ["Si", 0.8333, 0.0, 0.4324], ["Si", 0.6667, 0.1667, 0.4324], ["Si", 0.8333, 0.5, 0.4324], ["Si", 0.0, 0.8333, 0.4324], ["Si", 0.0, 0.3333, 0.4324], ["C", 1.0, 0.5, 0.4188], ["C", 0.1667, 0.8333, 0.4188], ["C", 0.0, 0.0, 0.4188], ["C", 0.1667, 0.3333, 0.4188], ["C", 0.3333, 0.6667, 0.4188], ["C", 0.3333, 0.1667, 0.4188], ["C", 0.5, 0.5, 0.4188], ["C", 0.6667, 0.8333, 0.4188], ["C", 0.5, 1.0, 0.4188], ["C", 0.6667, 0.3333, 0.4188], ["C", 0.8333, 0.6667, 0.4188], ["C", 0.8333, 0.1667, 0.4188], ["Si", 1.0, 0.5, 0.3775], ["Si", 0.1667, 0.8333, 0.3775], ["Si", 0.0, 0.0, 0.3775], ["Si", 0.1667, 0.3333, 0.3775], ["Si", 0.3333, 0.6667, 0.3775], ["Si", 0.3333, 0.1667, 0.3775], ["Si", 0.5, 0.5, 0.3775], ["Si", 0.6667, 0.8333, 0.3775], ["Si", 0.5, 1.0, 0.3775], ["Si", 0.6667, 0.3333, 0.3775], ["Si", 0.8333, 0.6667, 0.3775], ["Si", 0.8333, 0.1667, 0.3775], ["C", 0.1667, 0.6667, 0.3638], ["C", 0.3333, 0.0, 0.3638], ["C", 0.1667, 0.1667, 0.3638], ["C", 0.3333, 0.5, 0.3638], ["C", 0.5, 0.8333, 0.3638], ["C", 0.5, 0.3333, 0.3638], ["C", 0.6667, 0.6667, 0.3638], ["C", 0.8333, 0.0, 0.3638], ["C", 0.6667, 0.1667, 0.3638], ["C", 0.8333, 0.5, 0.3638], ["C", 0.0, 0.8333, 0.3638], ["C", 0.0, 0.3333, 0.3638], ["H", 0.1667, 0.6667, 0.3405], ["H", 0.3333, 0.0, 0.3405], ["H", 0.1667, 0.1667, 0.3405], ["H", 0.3333, 0.5, 0.3405], ["H", 0.5, 0.8333, 0.3405], ["H", 0.5, 0.3333, 0.3405], ["H", 0.6667, 0.6667, 0.3405], ["H", 0.8333, 0.0, 0.3405], ["H", 0.6667, 0.1667, 0.3405], ["H", 0.8333, 0.5, 0.3405], ["H", 0.0, 0.8333, 0.3405], ["H", 0.0, 0.3333, 0.3405], ["Si", 0.003, 0.5038, 0.9998], ["Si", 0.1616, 0.8364, 0.9982], ["Si", 0.9986, 0.0034, 0.0006], ["Si", 0.1718, 0.3384, 0.9998], ["Si", 0.3348, 0.6709, 0.9996], ["Si", 0.3337, 0.17, 0.0006], ["Si", 0.5032, 0.5022, 0.9988], ["Si", 0.6653, 0.8436, 0.998], ["Si", 0.5006, 0.004, 0.001], ["Si", 0.6692, 0.336, 0.9997], ["Si", 0.8338, 0.6714, 0.9987], ["Si", 0.8351, 0.1719, 0.0007], ["C", 0.1674, 0.6714, 0.0132], ["C", 0.3306, 0.0016, 0.0133], ["C", 0.1669, 0.1703, 0.0141], ["C", 0.3374, 0.5042, 0.0136], ["C", 0.4989, 0.836, 0.0143], ["C", 0.5024, 0.3362, 0.0139], ["C", 0.6672, 0.6725, 0.012], ["C", 0.8327, 0.0039, 0.0141], ["C", 0.6679, 0.1712, 0.0147], ["C", 0.8355, 0.5049, 0.0132], ["C", 0.9974, 0.8353, 0.014], ["C", 0.0047, 0.3383, 0.014], ["Si", 0.1668, 0.6678, 0.0542], ["Si", 0.3324, 0.9998, 0.0544], ["Si", 0.1666, 0.1674, 0.0548], ["Si", 0.3344, 0.5008, 0.0545], ["Si", 0.5, 0.8335, 0.0546], ["Si", 0.5006, 0.3338, 0.0546], ["Si", 0.6668, 0.668, 0.0538], ["Si", 0.8327, 0.0002, 0.0546], ["Si", 0.6668, 0.1676, 0.055], ["Si", 0.8339, 0.5011, 0.0544], ["Si", 0.9993, 0.8331, 0.0545], ["Si", 0.0011, 0.3342, 0.0547], ["C", 0.1667, 0.5, 0.0684], ["C", 0.3333, 0.8333, 0.0684], ["C", 0.1667, 1.0, 0.0684], ["C", 0.3333, 0.3333, 0.0684], ["C", 0.5, 0.6667, 0.0684], ["C", 0.5, 0.1667, 0.0684], ["C", 0.6667, 0.5, 0.0684], ["C", 0.8333, 0.8333, 0.0684], ["C", 0.6667, 1.0, 0.0684], ["C", 0.8333, 0.3333, 0.0684], ["C", 0.0, 0.6667, 0.0684], ["C", 0.0, 0.1667, 0.0684], ["Si", 0.1667, 0.5, 0.1097], ["Si", 0.3333, 0.8333, 0.1097], ["Si", 0.1667, 1.0, 0.1097], ["Si", 0.3333, 0.3333, 0.1097], ["Si", 0.5, 0.6667, 0.1097], ["Si", 0.5, 0.1667, 0.1097], ["Si", 0.6667, 0.5, 0.1097], ["Si", 0.8333, 0.8333, 0.1097], ["Si", 0.6667, 1.0, 0.1097], ["Si", 0.8333, 0.3333, 0.1097], ["Si", 0.0, 0.6667, 0.1097], ["Si", 0.0, 0.1667, 0.1097], ["C", 0.1667, 0.6667, 0.1234], ["C", 0.3333, 0.0, 0.1234], ["C", 0.1667, 0.1667, 0.1234], ["C", 0.3333, 0.5, 0.1234], ["C", 0.5, 0.8333, 0.1234], ["C", 0.5, 0.3333, 0.1234], ["C", 0.6667, 0.6667, 0.1234], ["C", 0.8333, 0.0, 0.1234], ["C", 0.6667, 0.1667, 0.1234], ["C", 0.8333, 0.5, 0.1234], ["C", 0.0, 0.8333, 0.1234], ["C", 0.0, 0.3333, 0.1234], ["Si", 0.1667, 0.6667, 0.1645], ["Si", 0.3333, 0.0, 0.1645], ["Si", 0.1667, 0.1667, 0.1645], ["Si", 0.3333, 0.5, 0.1645], ["Si", 0.5, 0.8333, 0.1645], ["Si", 0.5, 0.3333, 0.1645], ["Si", 0.6667, 0.6667, 0.1645], ["Si", 0.8333, 0.0, 0.1645], ["Si", 0.6667, 0.1667, 0.1645], ["Si", 0.8333, 0.5, 0.1645], ["Si", 0.0, 0.8333, 0.1645], ["Si", 0.0, 0.3333, 0.1645], ["C", 1.0, 0.5, 0.1781], ["C", 0.1667, 0.8333, 0.1781], ["C", 0.0, 0.0, 0.1781], ["C", 0.1667, 0.3333, 0.1781], ["C", 0.3333, 0.6667, 0.1781], ["C", 0.3333, 0.1667, 0.1781], ["C", 0.5, 0.5, 0.1781], ["C", 0.6667, 0.8333, 0.1781], ["C", 0.5, 1.0, 0.1781], ["C", 0.6667, 0.3333, 0.1781], ["C", 0.8333, 0.6667, 0.1781], ["C", 0.8333, 0.1667, 0.1781], ["Si", 1.0, 0.5, 0.2194], ["Si", 0.1667, 0.8333, 0.2194], ["Si", 0.0, 0.0, 0.2194], ["Si", 0.1667, 0.3333, 0.2194], ["Si", 0.3333, 0.6667, 0.2194], ["Si", 0.3333, 0.1667, 0.2194], ["Si", 0.5, 0.5, 0.2194], ["Si", 0.6667, 0.8333, 0.2194], ["Si", 0.5, 1.0, 0.2194], ["Si", 0.6667, 0.3333, 0.2194], ["Si", 0.8333, 0.6667, 0.2194], ["Si", 0.8333, 0.1667, 0.2194], ["C", 0.1667, 0.6667, 0.2331], ["C", 0.3333, 0.0, 0.2331], ["C", 0.1667, 0.1667, 0.2331], ["C", 0.3333, 0.5, 0.2331], ["C", 0.5, 0.8333, 0.2331], ["C", 0.5, 0.3333, 0.2331], ["C", 0.6667, 0.6667, 0.2331], ["C", 0.8333, 0.0, 0.2331], ["C", 0.6667, 0.1667, 0.2331], ["C", 0.8333, 0.5, 0.2331], ["C", 0.0, 0.8333, 0.2331], ["C", 0.0, 0.3333, 0.2331], ["H", 0.1667, 0.6667, 0.2564], ["H", 0.3333, 0.0, 0.2564], ["H", 0.1667, 0.1667, 0.2564], ["H", 0.3333, 0.5, 0.2564], ["H", 0.5, 0.8333, 0.2564], ["H", 0.5, 0.3333, 0.2564], ["H", 0.6667, 0.6667, 0.2564], ["H", 0.8333, 0.0, 0.2564], ["H", 0.6667, 0.1667, 0.2564], ["H", 0.8333, 0.5, 0.2564], ["H", 0.0, 0.8333, 0.2564], ["H", 0.0, 0.3333, 0.2564], ["Sn", 0.5666, 0.9673, 0.7616], ["O", 0.8454, 0.6973, 0.633], ["O", 0.639, 0.4099, 0.8515], ["O", 0.1832, 0.8495, 0.6335], ["O", 0.7444, 0.7296, 0.7911], ["Sn", 0.6561, 0.5397, 0.7142], ["O", 0.9598, 0.5593, 0.6891], ["O", 0.1377, 0.8334, 0.9635], ["O", 0.3402, 0.3297, 0.8612], ["Ta", 0.0466, 0.7224, 0.7184], ["O", 0.6938, 0.6411, 0.9089], ["O", 0.8502, 0.781, 0.8557], ["O", 0.0857, 0.9368, 0.8097], ["O", 0.9688, 0.4001, 0.8364], ["Ta", 0.2939, 0.6229, 0.7314], ["O", 0.491, 0.3434, 0.9162], ["O", 0.164, 0.3242, 0.6327], ["O", 0.566, 0.0977, 0.7297], ["O", 0.5838, 0.6435, 0.7402], ["O", 0.1065, 0.5881, 0.7356], ["O", 0.3367, 0.5592, 0.7657], ["O", 0.4666, 0.0062, 0.7941], ["O", 0.3835, 0.8459, 0.8561], ["Sn", 0.3484, 0.9101, 0.6621], ["O", 0.6154, 0.1546, 0.846], ["O", 0.8366, 0.1794, 0.9662], ["O", 0.4011, 0.8137, 0.7403], ["O", 0.9779, 0.4888, 0.632], ["Ta", 0.1126, 0.6086, 0.8308], ["Sn", 0.5548, 0.9527, 0.8321], ["Ta", 0.7219, 0.8073, 0.8813], ["Ta", 0.5869, 0.9582, 0.9329], ["O", 0.5085, 0.0109, 0.9665], ["Sn", 0.7741, 0.3655, 0.8302], ["O", 0.8832, 0.9174, 0.9078], ["Ta", 0.2694, 0.8517, 0.8881], ["O", 0.5106, 0.4878, 0.9634], ["O", 0.4964, 0.4688, 0.7964], ["Sn", 0.4915, 0.6826, 0.6623], ["O", 0.5601, 0.8293, 0.7955], ["Sn", 0.9909, 0.8609, 0.9382], ["O", 0.4988, 0.0106, 0.6316], ["Sn", 0.991, 0.1888, 0.6554], ["O", 0.222, 0.6789, 0.9071], ["O", 0.4103, 0.111, 0.6796], ["Sn", 0.5074, 0.2958, 0.7837], ["O", 0.2231, 0.8055, 0.6947], ["Sn", 0.848, 0.317, 0.9351], ["O", 0.3079, 0.0525, 0.8733], ["Sn", 0.0906, 0.0404, 0.8746], ["Ta", 0.3584, 0.5033, 0.8709], ["O", 0.3256, 0.4778, 0.9129], ["O", 0.4401, 0.3592, 0.6973], ["O", 0.5804, 0.819, 0.9071], ["O", 0.5835, 0.3706, 0.743], ["Sn", 0.9023, 0.7604, 0.8161], ["Ta", 0.8605, 0.4012, 0.6666], ["O", 0.0077, 0.4975, 0.9642], ["Ta", 0.55, 0.646, 0.7792], ["O", 0.1322, 0.8525, 0.7498], ["O", 0.852, 0.6458, 0.7314], ["Sn", 0.1855, 0.5315, 0.9363], ["Ta", 0.3157, 0.3012, 0.9358], ["O", 0.3442, 0.1337, 0.7584], ["O", 0.3403, 0.1865, 0.6316], ["O", 0.832, 0.1765, 0.6309], ["O", 0.7058, 0.9341, 0.8538], ["O", 0.6912, 0.3021, 0.7913], ["O", 0.3288, 0.1829, 0.9655], ["O", 0.3331, 0.6693, 0.9644], ["O", 0.1055, 0.8755, 0.9037], ["O", 0.5436, 0.6374, 0.8624], ["O", 0.6847, 0.3494, 0.9644], ["O", 0.9917, 0.3348, 0.6809], ["O", 0.9882, 0.0041, 0.6338], ["O", 0.6731, 0.6993, 0.6827], ["O", 0.9156, 0.5832, 0.8159], ["O", 0.367, 0.1652, 0.8139], ["O", 0.1019, 0.7176, 0.8596], ["O", 0.4998, 0.5027, 0.6354], ["O", 0.853, 0.0113, 0.6796], ["Sn", 0.4574, 0.2227, 0.8534], ["O", 0.8298, 0.6726, 0.962], ["O", 0.1959, 0.3538, 0.9641], ["Ta", 0.8532, 0.831, 0.6621], ["O", 0.6725, 0.3393, 0.6319], ["O", 0.7308, 0.9851, 0.7385], ["O", 0.9791, 0.8304, 0.6878], ["O", 0.6578, 0.8671, 0.9636], ["Sn", 0.2457, 0.9466, 0.7862], ["Sn", 0.5019, 0.3199, 0.6576], ["O", 0.668, 0.8203, 0.6338], ["O", 0.5154, 0.8748, 0.6798], ["O", 0.2468, 0.5465, 0.8461], ["Sn", 0.4475, 0.1902, 0.7197], ["O", 0.4227, 0.9504, 0.9145], ["O", 0.2053, 0.7441, 0.8011], ["O", 0.6949, 0.445, 0.6796], ["O", 0.8007, 0.4557, 0.9154], ["O", 0.7157, 0.1296, 0.9155], ["O", 0.1781, 0.161, 0.9144], ["Sn", 0.6885, 0.0404, 0.6997], ["O", 0.0302, 0.3689, 0.9155], ["Ta", 0.6677, 0.4956, 0.9327], ["O", 0.3539, 0.5814, 0.6953], ["O", 0.3457, 0.6821, 0.6343], ["O", 0.7136, 0.2141, 0.6815], ["O", 0.9969, 0.0047, 0.9658]]}, "structure_after_r2scan": {"lattice_angstrom": [[9.228, 5.328, 0.0], [-9.228, 5.328, 0.0], [0.0, 0.0, 45.909]], "sites_fractional": [["Si", 0.9977, 0.4978, 0.5966], ["Si", 0.1707, 0.8364, 0.598], ["Si", 0.9997, 0.9994, 0.5964], ["Si", 0.1658, 0.3316, 0.5969], ["Si", 0.3341, 0.6687, 0.5981], ["Si", 0.334, 0.1682, 0.5963], ["Si", 0.4999, 0.4999, 0.5981], ["Si", 0.6657, 0.8313, 0.5976], ["Si", 0.4999, 0.0018, 0.5964], ["Si", 0.6684, 0.3333, 0.5957], ["Si", 0.8351, 0.6691, 0.5967], ["Si", 0.8317, 0.1679, 0.5955], ["C", 0.1669, 0.6666, 0.5844], ["C", 0.3337, 0.0016, 0.5827], ["C", 0.1655, 0.1653, 0.5831], ["C", 0.3338, 0.5008, 0.5846], ["C", 0.5007, 0.8334, 0.5837], ["C", 0.5014, 0.3356, 0.5833], ["C", 0.666, 0.6655, 0.5837], ["C", 0.8321, 0.9987, 0.5836], ["C", 0.6665, 0.167, 0.5823], ["C", 0.8336, 0.5021, 0.583], ["C", 0.0023, 0.8345, 0.5837], ["C", 0.0009, 0.3335, 0.5826], ["Si", 0.167, 0.6666, 0.5428], ["Si", 0.3331, 0.0001, 0.5421], ["Si", 0.166, 0.1659, 0.5421], ["Si", 0.3334, 0.5003, 0.5427], ["Si", 0.5002, 0.8332, 0.5425], ["Si", 0.5004, 0.3341, 0.5422], ["Si", 0.6661, 0.6659, 0.5424], ["Si", 0.8327, 0.9994, 0.5422], ["Si", 0.6664, 0.1665, 0.5417], ["Si", 0.8333, 0.5006, 0.5421], ["Si", 0.0009, 0.8338, 0.5423], ["Si", 0.0004, 0.3335, 0.542], ["C", 0.1667, 0.5, 0.5285], ["C", 0.3333, 0.8333, 0.5285], ["C", 0.1667, 1.0, 0.5285], ["C", 0.3333, 0.3333, 0.5285], ["C", 0.5, 0.6667, 0.5285], ["C", 0.5, 0.1667, 0.5285], ["C", 0.6667, 0.5, 0.5285], ["C", 0.8333, 0.8333, 0.5285], ["C", 0.6667, 1.0, 0.5285], ["C", 0.8333, 0.3333, 0.5285], ["C", 0.0, 0.6667, 0.5285], ["C", 0.0, 0.1667, 0.5285], ["Si", 0.1667, 0.5, 0.4872], ["Si", 0.3333, 0.8333, 0.4872], ["Si", 0.1667, 1.0, 0.4872], ["Si", 0.3333, 0.3333, 0.4872], ["Si", 0.5, 0.6667, 0.4872], ["Si", 0.5, 0.1667, 0.4872], ["Si", 0.6667, 0.5, 0.4872], ["Si", 0.8333, 0.8333, 0.4872], ["Si", 0.6667, 1.0, 0.4872], ["Si", 0.8333, 0.3333, 0.4872], ["Si", 0.0, 0.6667, 0.4872], ["Si", 0.0, 0.1667, 0.4872], ["C", 0.1667, 0.6667, 0.4735], ["C", 0.3333, 0.0, 0.4735], ["C", 0.1667, 0.1667, 0.4735], ["C", 0.3333, 0.5, 0.4735], ["C", 0.5, 0.8333, 0.4735], ["C", 0.5, 0.3333, 0.4735], ["C", 0.6667, 0.6667, 0.4735], ["C", 0.8333, 0.0, 0.4735], ["C", 0.6667, 0.1667, 0.4735], ["C", 0.8333, 0.5, 0.4735], ["C", 0.0, 0.8333, 0.4735], ["C", 0.0, 0.3333, 0.4735], ["Si", 0.1667, 0.6667, 0.4324], ["Si", 0.3333, 0.0, 0.4324], ["Si", 0.1667, 0.1667, 0.4324], ["Si", 0.3333, 0.5, 0.4324], ["Si", 0.5, 0.8333, 0.4324], ["Si", 0.5, 0.3333, 0.4324], ["Si", 0.6667, 0.6667, 0.4324], ["Si", 0.8333, 0.0, 0.4324], ["Si", 0.6667, 0.1667, 0.4324], ["Si", 0.8333, 0.5, 0.4324], ["Si", 0.0, 0.8333, 0.4324], ["Si", 0.0, 0.3333, 0.4324], ["C", 1.0, 0.5, 0.4188], ["C", 0.1667, 0.8333, 0.4188], ["C", 0.0, 0.0, 0.4188], ["C", 0.1667, 0.3333, 0.4188], ["C", 0.3333, 0.6667, 0.4188], ["C", 0.3333, 0.1667, 0.4188], ["C", 0.5, 0.5, 0.4188], ["C", 0.6667, 0.8333, 0.4188], ["C", 0.5, 1.0, 0.4188], ["C", 0.6667, 0.3333, 0.4188], ["C", 0.8333, 0.6667, 0.4188], ["C", 0.8333, 0.1667, 0.4188], ["Si", 1.0, 0.5, 0.3775], ["Si", 0.1667, 0.8333, 0.3775], ["Si", 0.0, 0.0, 0.3775], ["Si", 0.1667, 0.3333, 0.3775], ["Si", 0.3333, 0.6667, 0.3775], ["Si", 0.3333, 0.1667, 0.3775], ["Si", 0.5, 0.5, 0.3775], ["Si", 0.6667, 0.8333, 0.3775], ["Si", 0.5, 1.0, 0.3775], ["Si", 0.6667, 0.3333, 0.3775], ["Si", 0.8333, 0.6667, 0.3775], ["Si", 0.8333, 0.1667, 0.3775], ["C", 0.1667, 0.6667, 0.3638], ["C", 0.3333, 0.0, 0.3638], ["C", 0.1667, 0.1667, 0.3638], ["C", 0.3333, 0.5, 0.3638], ["C", 0.5, 0.8333, 0.3638], ["C", 0.5, 0.3333, 0.3638], ["C", 0.6667, 0.6667, 0.3638], ["C", 0.8333, 0.0, 0.3638], ["C", 0.6667, 0.1667, 0.3638], ["C", 0.8333, 0.5, 0.3638], ["C", 0.0, 0.8333, 0.3638], ["C", 0.0, 0.3333, 0.3638], ["H", 0.1667, 0.6667, 0.3405], ["H", 0.3333, 0.0, 0.3405], ["H", 0.1667, 0.1667, 0.3405], ["H", 0.3333, 0.5, 0.3405], ["H", 0.5, 0.8333, 0.3405], ["H", 0.5, 0.3333, 0.3405], ["H", 0.6667, 0.6667, 0.3405], ["H", 0.8333, 0.0, 0.3405], ["H", 0.6667, 0.1667, 0.3405], ["H", 0.8333, 0.5, 0.3405], ["H", 0.0, 0.8333, 0.3405], ["H", 0.0, 0.3333, 0.3405], ["Si", 0.002, 0.4999, 0.0004], ["Si", 0.1629, 0.8305, 0.0004], ["Si", 0.9984, 0.9992, 0.0007], ["Si", 0.1698, 0.3314, 0.9999], ["Si", 0.3327, 0.6659, 0.9996], ["Si", 0.3318, 0.1642, 0.0016], ["Si", 0.5001, 0.4965, 0.9991], ["Si", 0.6641, 0.8386, 0.9988], ["Si", 0.4977, 0.0003, 0.0018], ["Si", 0.6677, 0.3328, 0.0002], ["Si", 0.8308, 0.6656, 0.0], ["Si", 0.83, 0.1642, 0.0002], ["C", 0.1667, 0.6658, 0.0138], ["C", 0.3298, 0.9976, 0.0141], ["C", 0.1656, 0.1655, 0.0141], ["C", 0.3347, 0.4992, 0.013], ["C", 0.4972, 0.8322, 0.0139], ["C", 0.5005, 0.3319, 0.0137], ["C", 0.6644, 0.6677, 0.0119], ["C", 0.8323, 0.9999, 0.0137], ["C", 0.6663, 0.1674, 0.0144], ["C", 0.8343, 0.5007, 0.0133], ["C", 0.9964, 0.8312, 0.014], ["C", 0.0008, 0.3314, 0.0128], ["Si", 0.1668, 0.6665, 0.0548], ["Si", 0.3325, 0.9993, 0.0551], ["Si", 0.1662, 0.1667, 0.0551], ["Si", 0.3339, 0.4999, 0.0545], ["Si", 0.4994, 0.8326, 0.0548], ["Si", 0.5002, 0.333, 0.0549], ["Si", 0.6661, 0.6671, 0.0542], ["Si", 0.8329, 0.9999, 0.0547], ["Si", 0.6667, 0.1671, 0.0551], ["Si", 0.8338, 0.5004, 0.0548], ["Si", 0.9989, 0.8325, 0.055], ["Si", 0.0003, 0.3326, 0.0545], ["C", 0.1667, 0.5, 0.0684], ["C", 0.3333, 0.8333, 0.0684], ["C", 0.1667, 1.0, 0.0684], ["C", 0.3333, 0.3333, 0.0684], ["C", 0.5, 0.6667, 0.0684], ["C", 0.5, 0.1667, 0.0684], ["C", 0.6667, 0.5, 0.0684], ["C", 0.8333, 0.8333, 0.0684], ["C", 0.6667, 1.0, 0.0684], ["C", 0.8333, 0.3333, 0.0684], ["C", 0.0, 0.6667, 0.0684], ["C", 0.0, 0.1667, 0.0684], ["Si", 0.1667, 0.5, 0.1097], ["Si", 0.3333, 0.8333, 0.1097], ["Si", 0.1667, 1.0, 0.1097], ["Si", 0.3333, 0.3333, 0.1097], ["Si", 0.5, 0.6667, 0.1097], ["Si", 0.5, 0.1667, 0.1097], ["Si", 0.6667, 0.5, 0.1097], ["Si", 0.8333, 0.8333, 0.1097], ["Si", 0.6667, 1.0, 0.1097], ["Si", 0.8333, 0.3333, 0.1097], ["Si", 0.0, 0.6667, 0.1097], ["Si", 0.0, 0.1667, 0.1097], ["C", 0.1667, 0.6667, 0.1234], ["C", 0.3333, 0.0, 0.1234], ["C", 0.1667, 0.1667, 0.1234], ["C", 0.3333, 0.5, 0.1234], ["C", 0.5, 0.8333, 0.1234], ["C", 0.5, 0.3333, 0.1234], ["C", 0.6667, 0.6667, 0.1234], ["C", 0.8333, 0.0, 0.1234], ["C", 0.6667, 0.1667, 0.1234], ["C", 0.8333, 0.5, 0.1234], ["C", 0.0, 0.8333, 0.1234], ["C", 0.0, 0.3333, 0.1234], ["Si", 0.1667, 0.6667, 0.1645], ["Si", 0.3333, 0.0, 0.1645], ["Si", 0.1667, 0.1667, 0.1645], ["Si", 0.3333, 0.5, 0.1645], ["Si", 0.5, 0.8333, 0.1645], ["Si", 0.5, 0.3333, 0.1645], ["Si", 0.6667, 0.6667, 0.1645], ["Si", 0.8333, 0.0, 0.1645], ["Si", 0.6667, 0.1667, 0.1645], ["Si", 0.8333, 0.5, 0.1645], ["Si", 0.0, 0.8333, 0.1645], ["Si", 0.0, 0.3333, 0.1645], ["C", 1.0, 0.5, 0.1781], ["C", 0.1667, 0.8333, 0.1781], ["C", 0.0, 0.0, 0.1781], ["C", 0.1667, 0.3333, 0.1781], ["C", 0.3333, 0.6667, 0.1781], ["C", 0.3333, 0.1667, 0.1781], ["C", 0.5, 0.5, 0.1781], ["C", 0.6667, 0.8333, 0.1781], ["C", 0.5, 1.0, 0.1781], ["C", 0.6667, 0.3333, 0.1781], ["C", 0.8333, 0.6667, 0.1781], ["C", 0.8333, 0.1667, 0.1781], ["Si", 1.0, 0.5, 0.2194], ["Si", 0.1667, 0.8333, 0.2194], ["Si", 0.0, 0.0, 0.2194], ["Si", 0.1667, 0.3333, 0.2194], ["Si", 0.3333, 0.6667, 0.2194], ["Si", 0.3333, 0.1667, 0.2194], ["Si", 0.5, 0.5, 0.2194], ["Si", 0.6667, 0.8333, 0.2194], ["Si", 0.5, 1.0, 0.2194], ["Si", 0.6667, 0.3333, 0.2194], ["Si", 0.8333, 0.6667, 0.2194], ["Si", 0.8333, 0.1667, 0.2194], ["C", 0.1667, 0.6667, 0.2331], ["C", 0.3333, 0.0, 0.2331], ["C", 0.1667, 0.1667, 0.2331], ["C", 0.3333, 0.5, 0.2331], ["C", 0.5, 0.8333, 0.2331], ["C", 0.5, 0.3333, 0.2331], ["C", 0.6667, 0.6667, 0.2331], ["C", 0.8333, 0.0, 0.2331], ["C", 0.6667, 0.1667, 0.2331], ["C", 0.8333, 0.5, 0.2331], ["C", 0.0, 0.8333, 0.2331], ["C", 0.0, 0.3333, 0.2331], ["H", 0.1667, 0.6667, 0.2564], ["H", 0.3333, 0.0, 0.2564], ["H", 0.1667, 0.1667, 0.2564], ["H", 0.3333, 0.5, 0.2564], ["H", 0.5, 0.8333, 0.2564], ["H", 0.5, 0.3333, 0.2564], ["H", 0.6667, 0.6667, 0.2564], ["H", 0.8333, 0.0, 0.2564], ["H", 0.6667, 0.1667, 0.2564], ["H", 0.8333, 0.5, 0.2564], ["H", 0.0, 0.8333, 0.2564], ["H", 0.0, 0.3333, 0.2564], ["Sn", 0.5654, 0.9492, 0.7595], ["O", 0.8444, 0.6916, 0.6325], ["O", 0.6273, 0.3927, 0.8542], ["O", 0.181, 0.8454, 0.6332], ["O", 0.734, 0.7174, 0.797], ["Sn", 0.6572, 0.5296, 0.7134], ["O", 0.9585, 0.549, 0.6875], ["O", 0.1467, 0.8218, 0.9652], ["O", 0.3356, 0.3286, 0.8618], ["Ta", 0.0438, 0.7073, 0.716], ["O", 0.6797, 0.6345, 0.9083], ["O", 0.9106, 0.8388, 0.8558], ["O", 0.0944, 0.9362, 0.8069], ["O", 0.958, 0.3838, 0.8351], ["Ta", 0.2887, 0.6065, 0.7308], ["O", 0.4892, 0.3255, 0.9168], ["O", 0.1632, 0.3218, 0.6325], ["O", 0.5626, 0.0799, 0.7288], ["O", 0.5938, 0.6323, 0.7422], ["O", 0.1019, 0.5706, 0.7344], ["O", 0.337, 0.5432, 0.7652], ["O", 0.4664, 0.9938, 0.7922], ["O", 0.3963, 0.8365, 0.8555], ["Sn", 0.3469, 0.8983, 0.6605], ["O", 0.6054, 0.1383, 0.846], ["O", 0.8132, 0.1602, 0.9643], ["O", 0.3903, 0.7964, 0.7411], ["O", 0.9747, 0.4813, 0.6315], ["Ta", 0.1041, 0.5902, 0.8306], ["Sn", 0.5588, 0.9449, 0.8293], ["Ta", 0.7193, 0.8016, 0.8809], ["Ta", 0.6131, 0.9852, 0.9372], ["O", 0.5028, 0.0099, 0.9667], ["Sn", 0.762, 0.3512, 0.8321], ["O", 0.9079, 0.8943, 0.9078], ["Ta", 0.2878, 0.817, 0.8886], ["O", 0.506, 0.4784, 0.9632], ["O", 0.4951, 0.4499, 0.7962], ["Sn", 0.4909, 0.6734, 0.6612], ["O", 0.5547, 0.8151, 0.7943], ["Sn", 0.9978, 0.8393, 0.9427], ["O", 0.5002, 0.0077, 0.6314], ["Sn", 0.9917, 0.1817, 0.6544], ["O", 0.2714, 0.6372, 0.8996], ["O", 0.4035, 0.0988, 0.6787], ["Sn", 0.5081, 0.2807, 0.782], ["O", 0.2233, 0.793, 0.6937], ["Sn", 0.8477, 0.3304, 0.9368], ["O", 0.2866, 0.0176, 0.8693], ["Sn", 0.085, 0.962, 0.8817], ["Ta", 0.3458, 0.5, 0.8724], ["O", 0.3179, 0.4444, 0.9143], ["O", 0.4409, 0.35, 0.6973], ["O", 0.6447, 0.8722, 0.9071], ["O", 0.5908, 0.3565, 0.7419], ["Sn", 0.9128, 0.7643, 0.8146], ["Ta", 0.8558, 0.3881, 0.6651], ["O", 0.0086, 0.4927, 0.9643], ["Ta", 0.5419, 0.6264, 0.7798], ["O", 0.1285, 0.836, 0.7486], ["O", 0.852, 0.6336, 0.7308], ["Sn", 0.1897, 0.5104, 0.9376], ["Ta", 0.3093, 0.2739, 0.9349], ["O", 0.346, 0.1203, 0.7569], ["O", 0.3372, 0.1833, 0.6314], ["O", 0.8318, 0.1745, 0.631], ["O", 0.7079, 0.915, 0.8498], ["O", 0.6935, 0.2964, 0.7923], ["O", 0.3243, 0.167, 0.9658], ["O", 0.329, 0.6614, 0.9638], ["O", 0.1206, 0.8333, 0.9087], ["O", 0.5346, 0.6392, 0.8652], ["O", 0.6844, 0.3487, 0.9643], ["O", 0.9847, 0.3213, 0.6806], ["O", 0.9867, 0.9977, 0.6334], ["O", 0.672, 0.69, 0.6827], ["O", 0.9067, 0.579, 0.8207], ["O", 0.3676, 0.1555, 0.813], ["O", 0.1102, 0.6973, 0.8622], ["O", 0.498, 0.4981, 0.6354], ["O", 0.8535, 0.0044, 0.6789], ["Sn", 0.4399, 0.2107, 0.8529], ["O", 0.8253, 0.6642, 0.9626], ["O", 0.1904, 0.3362, 0.9632], ["Ta", 0.8522, 0.8232, 0.6614], ["O", 0.6705, 0.3324, 0.6315], ["O", 0.7289, 0.9679, 0.7367], ["O", 0.9771, 0.819, 0.6873], ["O", 0.6584, 0.8641, 0.9639], ["Sn", 0.2473, 0.9315, 0.7831], ["Sn", 0.5, 0.3132, 0.6566], ["O", 0.6674, 0.815, 0.6337], ["O", 0.5141, 0.8641, 0.6794], ["O", 0.2433, 0.5303, 0.8427], ["Sn", 0.4532, 0.1797, 0.718], ["O", 0.4322, 0.9211, 0.9153], ["O", 0.1948, 0.7304, 0.8019], ["O", 0.6935, 0.4351, 0.6789], ["O", 0.807, 0.4731, 0.9164], ["O", 0.7022, 0.1551, 0.9156], ["O", 0.1791, 0.1329, 0.9103], ["Sn", 0.6895, 0.0299, 0.698], ["O", 0.0235, 0.3727, 0.9148], ["Ta", 0.6598, 0.4924, 0.9333], ["O", 0.3584, 0.5733, 0.6955], ["O", 0.3447, 0.681, 0.6344], ["O", 0.7061, 0.2043, 0.6819], ["O", 0.0013, 0.9972, 0.9652]]}, "definitions": "The barrier for holes is the channel's valence edge less the insulator's, and that for electrons is the insulator's conduction edge less the channel's. By our own rule, the glass's valence edge passes over one filled level for every 20 anions, which in oxides usually puts it 0.2 to 0.7 eV under the highest, and with nitrogen can put it further. Its conduction edge passes over up to as many empty levels that are spread over fewer than ten atoms.", "run_times": ["r²SCAN and HSE06 on the channel's crystal (8 atoms): 8 s on 16 vCPUs (Intel Xeon).", "melt, quench and vibrations of the glass with PET-MAD, 6 runs (112 atoms): 1,865 to 2,452 s each on 4 vCPUs (AMD EPYC).", "r²SCAN relaxation of the glass in the DFT code, 6 runs (112 atoms): 153 to 952 s each on 16 vCPUs (AMD EPYC, Intel Xeon).", "levels of the glass in the DFT code, once with HSE06 and twice with dielectric-dependent PBE0, 6 runs (112 atoms): 381 to 1,181 s each on 16 vCPUs (AMD EPYC, Intel Xeon).", "melt and quench of the insulator on the channel with PET-MAD, 10 runs (276 atoms): 595 to 3,825 s each on 16 vCPUs (AMD EPYC, Intel Xeon).", "r²SCAN relaxation of the stack in the DFT code, 10 runs (372 atoms): 335 to 848 s each on 16 vCPUs (Intel Xeon)."]}